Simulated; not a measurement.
{"formula": "ZnBeSe2", "space_group": "Cm", "property": "dielectric response", "method": {"name": "r²SCAN perturbation theory, at 0 K", "program": "dft", "known_error": "In our tests against measurements, in r²SCAN, electronic permittivities of main-group and closed-shell compounds were typically 4% too high (65 crystals), and static ones under 20 were 4% off (85, mostly measured at room temperature)."}, "notes": ["The indices and the reflectance, at normal incidence, hold well below the gap and above the vibrations, and the polarisability is by Clausius and Mossotti's relation. A single permittivity is a mean over directions, and the single index and the reflectance follow from the mean electronic permittivity. The principal indices are listed lowest first, and the birefringence is their spread.", "Tensors have x along a and y in the plane of a and b, and a Born tensor is that of the atom at its site's listed position, with a row for each direction of the field. An element's sites are numbered in the structure's order.", "The listed frequencies are harmonic, at Γ and transverse, with each degenerate set given once. Stability away from Γ wasn't calculated.", "The static permittivity is for a cell that keeps its shape, so it leaves out any part from a piezoelectric strain.", "The remaining notes are on the crystal's structure and ground state.", "The gap in r²SCAN is typically 20 to 30% too narrow, by our tests."], "caution": "Some of these results are doubtful; see the notes after them.", "values": {"static_permittivity": 8.63, "electronic_permittivity": 5.99, "ionic_permittivity": 2.64, "refractive_index": 2.45, "principal_refractive_indices": [2.437, 2.439, 2.465], "birefringence": 0.028, "reflectance_below_the_gap": 0.176, "electronic_polarisability_Å3_per_formula_unit": 11.8, "static_permittivity_tensor": [[8.54, 0, -0.06], [0, 8.72, 0], [-0.06, 0, 8.62]], "electronic_permittivity_tensor": [[5.94, 0, -0.01], [0, 5.95, 0], [-0.01, 0, 6.07]], "born_charges_e": [{"site": "Zn1", "mean": 1.98, "tensor": [[1.95, 0, 0.1], [0, 1.92, 0], [-0.04, 0, 2.06]]}, {"site": "Zn2", "mean": 1.98, "tensor": [[1.98, 0, -0.05], [0, 1.9, 0], [0.12, 0, 2.07]]}, {"site": "Be1", "mean": 1.73, "tensor": [[1.75, 0, -0.12], [0, 1.74, 0], [0.01, 0, 1.7]]}, {"site": "Be2", "mean": 1.73, "tensor": [[1.72, 0, 0.06], [0, 1.83, 0], [-0.13, 0, 1.63]]}, {"site": "Se1", "mean": -1.84, "tensor": [[-1.7, 0, -0.04], [0, -1.98, 0], [-0.07, 0, -1.83]]}, {"site": "Se2", "mean": -1.89, "tensor": [[-1.82, 0, 0.06], [0, -1.77, 0], [0.09, 0, -2.07]]}, {"site": "Se3", "mean": -1.87, "tensor": [[-2.0, 0, 0.07], [0, -1.74, 0], [0.06, 0, -1.87]]}, {"site": "Se4", "mean": -1.82, "tensor": [[-1.88, 0, -0.07], [0, -1.91, 0], [-0.04, 0, -1.68]]}], "infrared_active_frequencies_cm-1": [65, 73, 96, 112, 114, 126, 178, 185, 207, 215, 216, 218, 221, 226, 230, 409, 427, 456, 484, 495, 513], "permittivity_that_each_adds": [0.0, 0.0, 0.14, 0.0, 0.04, 0.16, 0.11, 0.05, 0.03, 0.1, 0.19, 0.11, 0.19, 0.36, 0.0, 0.1, 0.39, 0.27, 0.21, 0.14, 0.06], "other_optical_frequencies_cm-1": [], "highest_polar_longitudinal_frequency_cm-1": 532}, "structure": {"cell": {"a": 12.651, "b": 3.815, "c": 6.663, "beta": 99.62}, "sites": [["Zn", "2a", 0, 0, 0], ["Zn", "2a", 0.244, 0, 0.7361], ["Be", "2a", 0.4933, 0, 0.4861], ["Be", "2a", 0.7489, 0, 0.2486], ["Se", "2a", 0.1955, 0, 0.0757], ["Se", "2a", 0.4391, 0, 0.7872], ["Se", "2a", 0.6731, 0, 0.5305], ["Se", "2a", 0.9292, 0, 0.3205]], "relaxed_in": "r²SCAN", "starting_structure": "a calculated one from the Alexandria database"}, "ground_state": {"method": "r²SCAN", "program": "dft", "energy_above_hull_meV_per_atom": 19, "magnetic_order": "none"}, "notes_on_the_results": {"notes": ["The k-mesh may be coarse for the vibrations. It wasn't refined further, since a small error in their forces would change the static permittivity by under 4%.", "Of the 2.64 that the ions add to the mean permittivity, 0.39 comes from the vibration at 427 cm⁻¹ (kinetic energy 91% Be), 0.36 from that at 226 cm⁻¹ (58% Se and 42% Zn) and 0.27 from that at 456 cm⁻¹ (92% Be). The lowest vibration that adds 0.1 or more is at 96 cm⁻¹ (68% Se and 27% Zn), and adds 0.14. The polar vibrations' mean frequency, weighted by what each adds and taken over inverse squares, is 211 cm⁻¹.", "The lowest optical vibration's kinetic energy is 52% Zn and 48% Se, and the highest one's 98% Be."]}, "run_times": {"this_property": ["r²SCAN DFPT Γ-point phonons, permittivity and Born charges with their ground state (8 atoms, 72 k-points, 270-point k-mesh for the density and further k-points of its own for the field's response): 67 s on 16 vCPUs (AMD EPYC)."]}}